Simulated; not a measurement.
{"material": "amorphous SiO₂/largely crystalline HfO₂ with an oxide layer of 75% Mo and 25% Tc", "family": "dipole layers between amorphous silica and largely crystalline hafnia", "design": {"dopant": "Tc", "codopant": "Mo", "share": 75}, "added_cations_1e14_per_cm2": {"Mo": 5.44, "Tc": 1.81}, "method": "Learned potentials made this structure. NEP89 quenched the two films, and PET-MAD relaxed them, and then, with every mass set to 25 u, melted the middle of the stack at 5000 K, held it at 3200 K for 4.5 ps, cooled it to 1400 K in 9 ps and then to 100 K, and relaxed it. r²SCAN at 500 eV (PAW, Γ point, dipole correction) then relaxed it for up to 12 steps, towards 0.12 eV/Å. Atoms tagged 0 stayed where the potentials put them, and those tagged 2 moved as one body. The undoped stacks' and crystalline oxides' values were calculated beforehand in the DFT code, with the same PAW files. A threshold shift is the vacuum step of a blank, which is the same stack with a layer of HfO₂, less this stack's. In trials with Tc alone, no chain of bonds joined the silica to the hafnia in 8 of 11 cells. The shift of such a cell is that of two separate faces with the oxide between them, and not of a bonded gate stack.", "check_against_measurements": "This method missed its check: for six elements, differences between mean shifts were 0.32 V off, where 0.25 was allowed and predicting no change gives 0.44. That supports a large change's direction, and not its size. The other quantities are unchecked. No measured shift was compared for Mo. No measured shift was compared for Tc.", "limits": "There is no silicon channel, gate metal or fixed charge, and the layer was put at the interface by hand. The potentials have no explicit long-range electrostatics. PET-MAD's energies favour large dipoles more than r²SCAN's do, so it probably exaggerates differences between layers. The slab's free faces can set its gap. The melt's height is fixed by an assumed volume for each oxide, which the added thickness mostly repeats.", "note": "This is one small glass. Its step scatters from glass to glass by 0.6 to 1.2 V, depending on the layer, so only the mean of many is a prediction. A state's shares are as the DFT code divides it among the atoms, and another division would give other shares.", "zero_of_the_shifts": "The blank only adds HfO₂ to HfO₂, which should shift nothing, yet its vacuum step lies 0.26 ± 0.05 V from that of the stack with no layer, for an unknown cause. So the zero of these shifts is unsure by about that much, and those from the blank were mostly more negative than the measured ones.", "r2SCAN": {"vacuum_step_hafnia_less_silica_eV": -1.029, "slab_gap_eV": 1.335, "highest_filled_state_shares": {"Si": 0.0, "O": 0.93, "Hf": 0.05, "Tc": 0.0, "Mo": 0.02}, "lowest_empty_state_shares": {"Si": 0.01, "O": 0.48, "Hf": 0.01, "Tc": 0.5, "Mo": 0.0}, "threshold_shift_V": -0.755, "largest_force_left_eV_per_angstrom": 0.852, "dopants": {"Mo": {"effective_coordination_number": 3.91, "oxygen_bond_angstrom": 1.785, "share_of_its_oxygens_on_Si": 0.08, "share_of_its_oxygens_on_Hf": 0.64}, "Tc": {"effective_coordination_number": 3.89, "oxygen_bond_angstrom": 1.723, "share_of_its_oxygens_on_Si": 0.25, "share_of_its_oxygens_on_Hf": 0.12}}, "Si_O_Si_bridges": 46, "oxygens_on_one_Si": 4, "O_O_bonds": 0}, "structure_from_the_learned_potentials": {"cell_angstrom": [10.5, 10.5, 31.0], "elements": "Si Si Si O O Si O Si O O O O O Si O Si O Si O O O Si O O Si O O O O O Si Si Si O Si Si O Si O O O O Si O Si O O O O O Si Si O O O Si Si O O O Si O O Si O O O O O O O O O O Hf O Hf Hf Hf O O Hf O O O O O O Hf Hf O Hf Hf O O Hf Hf O O Hf Hf Hf O O O Hf O Hf O Hf Hf O O O O O Hf O O Hf O O O O O O O O O O Hf O O O O O Hf O O Hf O O O Hf O Tc O Mo O O Mo O O O Tc O Mo O O O O Mo Mo O O O O O O O O O Mo O O O O", "tags": "011111111000010101011101111100100011001111100111110000000001000010010111211122221121122112212122121221212111221211121122111121211211222121222221111111111111111111111111111111111", "positions_angstrom": [[6.223, 4.49, 6.399], [5.896, 4.579, 9.319], [9.409, 1.762, 10.39], [3.984, 3.185, 16.63], [4.048, 6.908, 18.433], [1.785, 5.279, 10.57], [0.916, 5.013, 9.243], [0.85, 6.959, 12.914], [0.957, 5.691, 11.901], [4.187, 0.811, 5.748], [7.568, 8.087, 5.85], [6.368, 3.982, 7.926], [7.666, 4.291, 5.651], [4.258, 6.376, 10.505], [9.73, 7.758, 7.331], [5.405, 0.034, 11.405], [4.166, 2.169, 7.942], [7.923, 0.67, 12.789], [9.373, 4.705, 7.585], [3.864, 1.2, 14.986], [4.339, 9.661, 12.297], [2.703, 9.534, 12.314], [4.89, 8.663, 6.203], [2.021, 8.108, 12.709], [9.034, 8.434, 11.784], [4.567, 5.509, 9.147], [8.036, 7.709, 10.736], [6.553, 9.817, 10.461], [3.679, 10.112, 8.042], [10.27, 10.38, 7.058], [7.348, 10.48, 9.187], [9.988, 9.17, 8.072], [6.169, 7.696, 6.659], [6.127, 0.39, 8.224], [6.765, 7.28, 9.811], [4.23, 3.84, 11.479], [9.416, 6.224, 5.301], [9.2, 7.764, 5.796], [9.715, 3.268, 9.92], [2.717, 3.944, 10.835], [2.682, 6.648, 10.352], [0.211, 0.859, 10.004], [0.865, 9.875, 10.122], [8.571, 9.499, 8.749], [10.389, 3.931, 8.598], [5.331, 7.567, 10.585], [8.08, 1.356, 9.571], [7.02, 5.663, 9.78], [4.521, 5.423, 11.826], [8.284, 9.602, 12.608], [9.216, 4.729, 5.955], [3.746, 9.859, 6.422], [6.428, 7.874, 8.282], [5.076, 3.48, 5.793], [2.205, 9.547, 5.881], [0.645, 10.102, 5.725], [0.906, 2.618, 6.056], [0.977, 9.071, 8.692], [0.717, 1.18, 5.253], [5.449, 3.465, 10.429], [3.995, 2.358, 6.322], [5.842, 6.102, 6.36], [2.51, 2.918, 5.93], [4.596, 0.791, 8.704], [4.53, 0.883, 10.315], [0.59, 2.769, 7.676], [10.373, 3.712, 5.379], [2.299, 9.9, 10.797], [10.183, 8.895, 5.03], [2.686, 3.916, 14.533], [6.353, 0.899, 12.398], [10.292, 10.102, 14.942], [9.809, 4.632, 24.148], [9.761, 8.972, 20.361], [5.896, 3.855, 17.125], [8.98, 0.707, 17.231], [1.06, 0.497, 24.441], [6.309, 8.405, 25.538], [2.805, 3.159, 25.54], [6.309, 9.879, 24.148], [10.499, 6.724, 16.94], [9.915, 1.878, 21.794], [6.308, 1.907, 23.955], [1.005, 0.636, 22.35], [9.926, 6.082, 20.263], [4.557, 1.862, 25.913], [1.058, 1.867, 25.913], [4.581, 0.709, 22.337], [6.2, 1.972, 21.819], [9.808, 3.161, 25.54], [2.81, 9.882, 24.154], [8.113, 5.057, 20.452], [6.305, 3.157, 25.54], [7.803, 9.152, 15.812], [1.058, 7.115, 25.914], [9.812, 8.41, 25.542], [4.131, 10.369, 16.78], [2.809, 1.909, 23.954], [4.252, 8.481, 21.456], [4.558, 0.495, 24.44], [4.556, 5.744, 24.433], [2.106, 2.724, 17.84], [6.312, 7.155, 23.951], [4.651, 6.087, 22.341], [8.054, 1.862, 25.911], [2.823, 7.128, 21.88], [2.164, 3.075, 19.81], [2.73, 1.88, 21.75], [8.059, 7.112, 25.907], [1.058, 5.748, 24.437], [9.771, 7.461, 21.827], [1.054, 4.309, 25.966], [6.396, 6.28, 20.331], [6.685, 3.779, 21.168], [2.823, 5.613, 20.526], [4.557, 4.303, 25.961], [0.962, 4.61, 20.758], [1.398, 9.28, 18.747], [9.814, 1.911, 23.956], [2.809, 8.408, 25.54], [3.043, 1.037, 17.875], [4.29, 3.205, 21.744], [1.772, 4.73, 17.352], [8.044, 1.161, 22.246], [8.057, 4.305, 25.962], [9.575, 3.598, 20.761], [9.811, 9.882, 24.153], [1.012, 5.959, 22.335], [8.086, 8.393, 22.233], [6.308, 4.629, 24.148], [6.325, 7.638, 21.852], [4.536, 9.536, 18.643], [4.56, 7.11, 25.906], [2.807, 7.159, 23.953], [9.819, 7.161, 23.954], [2.837, 0.142, 20.571], [8.057, 5.744, 24.435], [8.207, 5.898, 22.293], [2.805, 4.631, 24.151], [8.058, 0.494, 24.44], [4.56, 9.552, 25.965], [8.057, 9.554, 25.966], [1.061, 9.557, 25.97], [4.802, 4.8, 20.626], [7.881, 4.263, 18.47], [4.051, 2.934, 14.645], [5.831, 5.753, 16.539], [0.832, 9.811, 20.243], [8.007, 1.098, 14.35], [6.026, 0.526, 16.596], [1.35, 0.25, 15.025], [2.358, 9.608, 15.931], [5.635, 3.619, 14.868], [10.461, 2.851, 18.035], [0.911, 5.634, 16.075], [6.31, 9.41, 20.742], [7.738, 0.31, 16.019], [8.987, 1.59, 11.957], [1.29, 1.784, 15.896], [4.798, 8.496, 16.172], [5.037, 4.051, 18.84], [4.71, 10.1, 20.297], [8.697, 2.587, 18.151], [7.48, 2.603, 16.702], [1.287, 8.426, 21.613], [5.41, 1.242, 20.034], [2.034, 0.185, 13.268], [2.969, 6.332, 15.922], [10.361, 4.429, 15.573], [0.153, 0.994, 20.057], [10.284, 9.05, 10.977], [4.256, 2.832, 12.737], [4.401, 6.864, 16.779], [9.8, 7.45, 12.814], [1.06, 6.461, 14.421], [8.127, 1.743, 19.514], [1.141, 3.182, 22.145]]}, "structure_after_r2SCAN": {"cell_angstrom": [10.5, 10.5, 31.0], "elements": "Si Si Si O O Si O Si O O O O O Si O Si O Si O O O Si O O Si O O O O O Si Si Si O Si Si O Si O O O O Si O Si O O O O O Si Si O O O Si Si O O O Si O O Si O O O O O O O O O O Hf O Hf Hf Hf O O Hf O O O O O O Hf Hf O Hf Hf O O Hf Hf O O Hf Hf Hf O O O Hf O Hf O Hf Hf O O O O O Hf O O Hf O O O O O O O O O O Hf O O O O O Hf O O Hf O O O Hf O Tc O Mo O O Mo O O O Tc O Mo O O O O Mo Mo O O O O O O O O O Mo O O O O", "tags": "011111111000010101011101111100100011001111100111110000000001000010010111211122221121122112212122121221212111221211121122111121211211222121222221111111111111111111111111111111111", "positions_angstrom": [[6.223, 4.49, 6.399], [5.915, 4.611, 9.305], [9.412, 1.764, 10.414], [4.231, 3.341, 16.685], [4.042, 7.006, 18.298], [1.787, 5.304, 10.522], [0.948, 5.01, 9.184], [0.855, 6.929, 12.885], [0.89, 5.725, 11.795], [4.187, 0.811, 5.748], [7.568, 8.087, 5.85], [6.368, 3.982, 7.926], [7.666, 4.291, 5.651], [4.265, 6.414, 10.475], [9.73, 7.758, 7.331], [5.44, 0.012, 11.408], [4.166, 2.169, 7.942], [7.94, 0.681, 12.865], [9.373, 4.705, 7.585], [4.134, 1.317, 15.012], [4.394, 9.579, 12.246], [2.76, 9.473, 12.354], [4.89, 8.663, 6.203], [2.055, 8.042, 12.699], [9.046, 8.435, 11.832], [4.583, 5.534, 9.129], [8.035, 7.709, 10.79], [6.602, 9.83, 10.465], [3.679, 10.112, 8.042], [10.27, 10.38, 7.058], [7.362, 10.5, 9.181], [9.988, 9.17, 8.072], [6.169, 7.696, 6.659], [6.127, 0.39, 8.224], [6.787, 7.304, 9.817], [4.246, 3.891, 11.442], [9.416, 6.224, 5.301], [9.2, 7.764, 5.796], [9.742, 3.268, 9.932], [2.722, 3.978, 10.84], [2.69, 6.667, 10.311], [0.207, 0.844, 10.041], [0.862, 9.857, 10.148], [8.571, 9.499, 8.749], [10.389, 3.931, 8.598], [5.344, 7.59, 10.562], [8.102, 1.373, 9.555], [7.04, 5.684, 9.771], [4.524, 5.466, 11.799], [8.325, 9.617, 12.665], [9.216, 4.729, 5.955], [3.746, 9.859, 6.422], [6.428, 7.874, 8.282], [5.076, 3.48, 5.793], [2.205, 9.547, 5.881], [0.645, 10.102, 5.725], [0.906, 2.618, 6.056], [0.977, 9.071, 8.692], [0.717, 1.18, 5.253], [5.461, 3.499, 10.407], [3.995, 2.358, 6.322], [5.842, 6.102, 6.36], [2.51, 2.918, 5.93], [4.596, 0.791, 8.704], [4.555, 0.87, 10.321], [0.59, 2.769, 7.676], [10.373, 3.712, 5.379], [2.27, 9.916, 10.88], [10.183, 8.895, 5.03], [2.937, 3.948, 14.602], [6.365, 0.872, 12.438], [10.674, 9.964, 15.284], [11.064, 4.624, 24.645], [11.082, 8.978, 20.802], [6.04, 3.933, 17.189], [9.109, 0.823, 17.303], [2.315, 0.489, 24.938], [7.564, 8.398, 26.035], [4.06, 3.151, 26.037], [7.564, 9.872, 24.646], [11.2, 7.343, 16.986], [11.186, 1.905, 22.259], [7.563, 1.899, 24.452], [2.226, 0.611, 22.856], [11.104, 6.149, 20.774], [5.812, 1.855, 26.41], [2.314, 1.86, 26.41], [5.892, 0.652, 22.835], [7.475, 1.96, 22.248], [11.063, 3.153, 26.037], [4.065, 9.874, 24.652], [9.311, 5.062, 20.934], [7.56, 3.15, 26.037], [7.854, 9.283, 16.034], [2.314, 7.108, 26.411], [11.067, 8.402, 26.039], [4.469, 10.284, 17.495], [4.064, 1.902, 24.452], [5.55, 8.504, 22.119], [5.813, 0.488, 24.937], [5.811, 5.736, 24.93], [2.508, 2.886, 17.784], [7.567, 7.148, 24.448], [5.887, 6.011, 22.819], [9.309, 1.855, 26.408], [4.064, 7.12, 22.39], [2.692, 3.755, 19.521], [4.019, 1.715, 22.369], [9.314, 7.105, 26.404], [2.313, 5.741, 24.934], [11.037, 7.525, 22.31], [2.31, 4.302, 26.464], [7.57, 6.238, 20.764], [7.837, 3.787, 21.615], [4.073, 5.663, 20.989], [5.812, 4.296, 26.458], [2.129, 4.693, 21.125], [2.696, 9.432, 19.134], [11.07, 1.904, 24.454], [4.064, 8.4, 26.037], [3.494, 1.25, 18.237], [5.416, 3.088, 21.928], [1.982, 4.872, 17.077], [9.296, 1.178, 22.673], [9.312, 4.297, 26.46], [10.736, 3.651, 21.395], [11.066, 9.874, 24.65], [2.265, 6.008, 22.835], [9.317, 8.46, 22.644], [7.563, 4.622, 24.645], [7.611, 7.537, 22.333], [5.444, 9.512, 19.149], [5.815, 7.103, 26.404], [4.062, 7.151, 24.45], [11.074, 7.154, 24.451], [4.037, 0.14, 21.076], [9.312, 5.736, 24.933], [9.333, 5.986, 22.781], [4.06, 4.624, 24.649], [9.313, 0.486, 24.937], [5.816, 9.545, 26.462], [9.312, 9.546, 26.463], [2.316, 9.55, 26.467], [5.99, 4.805, 20.988], [9.18, 4.531, 18.958], [4.3, 2.961, 14.565], [5.955, 5.808, 16.581], [2.115, 9.882, 20.666], [8.05, 1.104, 14.431], [6.14, 0.803, 16.891], [1.708, 0.182, 15.26], [2.763, 9.764, 16.36], [5.878, 3.606, 14.838], [10.966, 2.671, 17.961], [1.006, 5.949, 16.128], [7.53, 9.08, 20.847], [7.824, 0.444, 16.191], [8.966, 1.593, 11.974], [1.634, 1.813, 15.887], [5.143, 8.676, 16.32], [5.981, 4.143, 19.113], [5.986, 9.953, 20.789], [9.235, 2.822, 18.329], [7.805, 2.989, 17.08], [2.581, 8.458, 22.031], [6.692, 1.073, 20.536], [2.263, 0.046, 13.455], [3.169, 6.679, 15.723], [10.069, 5.114, 16.059], [1.333, 1.032, 20.516], [10.278, 9.013, 10.976], [4.358, 2.869, 12.694], [4.576, 7.025, 16.687], [9.821, 7.477, 12.884], [1.111, 6.262, 14.327], [8.953, 1.971, 19.778], [2.525, 3.111, 22.337]]}, "run_times": ["melt and quench of 2 cells with the learned potential PET-MAD, 64 runs (177 atoms): 2,484 to 8,202 s each on 4 vCPUs (AMD EPYC, Intel Xeon).", "r²SCAN relaxation, 128 runs (177 atoms): 149 to 1,150 s each on 16 vCPUs (AMD EPYC, Intel Xeon).", "HSE06 single point, 4 runs (177 atoms): 838 to 1,922 s each on 16 vCPUs (AMD EPYC, Intel Xeon)."]}